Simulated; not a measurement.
{"formula": "Cd2SnO4", "space_group": "Pbam", "property": "relaxed structure and ground state", "method": {"name": "r²SCAN+D3", "program": "dft", "in_general": "The crystal is relaxed with density functional theory in a plane-wave PAW code, using r²SCAN+D3, with spin. That is r²SCAN, a meta-GGA functional, with the D3(BJ) correction for dispersion forces. DFT starts from a learned potential's guess (PET-MAD or PET-OMat) where that lies near the starting structure, and from the starting structure too where the guess goes far. A few collinear magnetic orders are tried wherever a moment survives, and the relaxation keeps the starting symmetry unless such an order lowers it. All this is at 0 K, for perfectly ordered crystals, without zero-point energy, spin–orbit coupling or a Hubbard U. D3 adds an attraction between pairs of atoms, whose strength goes by their elements and their numbers of neighbours. It is used with Becke–Johnson damping and without its three-body term. D4 has one, but its pair terms differ too, since they depend on charges and have other fitted numbers. In the binding between layers, chains or molecules, that difference outweighed the triples in about half of 38 crystals that we compared. For some elements the pairs' strength can change abruptly with the number of neighbours, which put steps of up to 75 meV per atom in the energies of their measured crystals as we scaled the cells. Such steps turned up with Cr, Mn, Fe, Co, Ni, Ge, Mo, Tc, Ru, Pd, In, Sn, W, Re, Tl and Pb, though seldom with some of them."}, "notes": ["The dispersion term of r²SCAN+D3 can change abruptly with an atom's number of neighbours. As we scaled measured crystals' cells, this put steps of up to 6 meV per atom in the energies of some with Sn. We didn't check this crystal or its elements' references for such a step. One could make its cell and energy wrong."], "structure": {"cell": {"a": 5.574, "b": 9.883, "c": 3.19}, "sites": [["Cd", "4g", 0.0605, 0.3234, 0], ["Sn", "2b", 0, 0, 0.5], ["O", "4g", 0.2345, 0.041, 0], ["O", "4h", 0.136, 0.8076, 0.5]], "relaxed_in": "r²SCAN+D3", "starting_structure": "a measured one from the Crystallography Open Database", "before_relaxation": {"space_group": "Pbam", "cell": {"a": 5.546, "b": 9.888, "c": 3.193}, "sites": [["Cd", "4g", 0.058, 0.32, 0], ["Sn", "2b", 0, 0, 0.5], ["O", "4g", 0.21, 0.05, 0], ["O", "4h", 0.13, 0.81, 0.5]]}}, "values": {"volume_Å3_per_atom": 12.55, "density_g_per_cm3": 7.7, "formation_energy_eV_per_atom": -1.592, "band_gap_eV": 1.17, "least_direct_gap_eV": 1.19, "magnetic_order": "none"}, "measured": ["Measured at an unlisted temperature: a = 5.546 Å, b = 9.888 Å and c = 3.193 Å (Trömel, Zeitschrift für anorganische und allgemeine Chemie 371, 237, 1969; COD 1522049). The relaxed volume is 0.4% larger. In the measured cell, the relaxed fractional coordinates put every atom within 0.17 Å of its measured place."], "notes_on_the_results": {"notes": ["Relaxed Cd₂SnO₄: space group Pbam, 14 atoms in the primitive cell, 12.55 Å³ per atom, 7.70 g/cm³", "Neighbours: Cd has 7 O (6 at 2.26 to 2.44 and 1 at 2.95 Å). Sn has 6 O (2 at 2.05 and 4 at 2.10 Å) [SnO₆ octahedron, angles 81 to 99°]. O1 has 2 Sn at 2.10 Å and 3 Cd (1 at 2.26, 1 at 2.44 and 1 at 2.95 Å). O2 has 1 Sn at 2.05 Å and 4 Cd at 2.33 Å. The shortest Cd–Cd distance is 3.14 Å, Sn–Sn 3.19 Å and Cd–Sn 3.41 Å.", "DFT ends in this structure both from the starting structure and from a learned potential's guess.", "Formation energy: −1.592 eV per atom, from hcp Cd (space group P6_3/mmc), grey Sn (space group Fd-3m) and O₂ molecules.", "Magnetism: no moments survive from a start with parallel spins.", "Band gap (r²SCAN+D3): 1.17 eV, indirect, from the zone-boundary point k = (0, 0, 0.5) to Γ. The least direct gap is 1.19 eV, at Γ. Here k is in the reciprocal axes of the conventional cell."]}, "run_times": {"this_calculation": ["r²SCAN+D3 single point, 3 runs (14 atoms): from 23 s (216 k-points) to 33 s (60 k-points, spin-polarised) on 4 vCPUs, summing to 89 s.", "r²SCAN+D3 relaxation, 2 runs (14 atoms, 6 steps): 23 s (36 k-points) and 28 s (60 k-points) on 4 vCPUs (Intel Xeon).", "r²SCAN+D3 single point with band energies (14 atoms, 60 k-points, bands at 90 k-points): 7 s on 16 vCPUs (AMD EPYC).", "r²SCAN+D3 single point with band energies, 2 runs (14 atoms, 60 k-points): 13 s (bands at 10 k-points) and 20 s (bands at 18 k-points) on 4 vCPUs (Intel Xeon).", "s-dftd3, D3 dispersion energies at several volumes (14 atoms): 1 s on 4 vCPUs (Intel Xeon).", "Together these used 13 vCPU-minutes."]}}